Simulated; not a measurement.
{"formula": "La12MgIn3", "space_group": "P4/mmm", "property": "surface energy and work function", "of": {"face": "(0 0 1)", "terminations": ["2 La, with LaIn at 2.49 Å, 2 La at 5.04 Å, LaIn at 7.56 Å, 2 La at 10.08 Å and LaIn at 12.63 Å beneath it as cut", "LaMg, with 2 La at 2.58 Å beneath it as cut"]}, "method": {"name": "r²SCAN on a slab", "program": "dft", "known_error": "In our r²SCAN tests on four faces of Fe and Ni, work functions were 0.25 to 1.0 eV too low, and Fe's mean surface energy matched measurement; other magnets' are untested."}, "notes": ["The slab was started in the crystal's magnetic order, and no other was tried at the face.", "The surface stress is rough: in our test on one face of a metal, it went from 0.8 to 1.9 N/m with the mesh and the thickness.", "The cut breaks 15.3 La–La (3.63 Å) and 15.3 La–Mg (3.63 Å) bonds per nm², for the two new faces together.", "The slab's two sides differ, so its energy and stress are their means, and any pair of numbers is in the order of the terminations.", "The slab is bare and stoichiometric. A learned potential (PET-OMat) chose its cut and starting positions, from which r²SCAN relaxed it, with its middle held. A reconstruction may have been missed, and no other thickness was tried."], "caution": "Some of these results are doubtful; see the notes after them.", "structure": {"cell": {"a": 5.106, "c": 20.274}, "sites": [["La", "1a", 0, 0, 0], ["La", "1b", 0, 0, 0.5], ["La", "2g", 0, 0, 0.2486], ["La", "4i", 0, 0.5, 0.1271], ["La", "4i", 0, 0.5, 0.3755], ["Mg", "1c", 0.5, 0.5, 0], ["In", "1d", 0.5, 0.5, 0.5], ["In", "2h", 0.5, 0.5, 0.2511]], "relaxed_in": "r²SCAN", "starting_structure": "a calculated one from the Alexandria database", "slab": {"atoms": 16, "thickness_A": 20.3, "surface_cell": {"a": 5.11, "b": 5.11, "gamma": 90.0}}}, "values": {"mean_surface_energy_J_per_m2": 0.76, "work_function_eV": [3.23, 2.79], "mean_tensile_surface_stress_averaged_over_directions_N_per_m": 0.4, "outer_atoms_move_out_from_slab_middle_A": [{"La": -0.05}, {"La": 0.08, "Mg": -0.18}]}, "ground_state": {"method": "r²SCAN", "program": "dft", "energy_above_hull_meV_per_atom": 16, "magnetic_order": "ferrimagnetic", "kind_of_order_is_decided_in_this_method": false}, "notes_on_the_results": {"notes": ["Those differ slightly, which adds to the error of any difference between the runs, and can by itself fail a check.", "The final run, on a finer mesh than the relaxation's, leaves forces of up to 0.09 eV/Å, so the moves are rough.", "Another cut of this face gives 0.83 J/m², as the mean of its two sides.", "The remaining notes are on the crystal's structure and ground state.", "The magnetic order is undecided, since the lowest states are too close to rank with confidence. DFT often gives a metal weak moments that the real one lacks, so this one's may not be real."]}, "run_times": {"this_property": ["The learned potential PET-OMat, first guess at the structure, which DFT may not use (16 atoms): 11 s on 4 vCPUs (AMD EPYC).", "The learned potential PET-OMat, screening and relaxations of candidate slabs, 4 runs: from 25 s (at most 96 atoms, 1 face) to 2.7 min (at most 96 atoms, 14 faces) on 16 vCPUs, summing to 4.8 min.", "r²SCAN relaxation in a fixed cell, 4 runs (spin-polarised, cell with vacuum): from 3.2 min (16 atoms, 64 k-points, 5 steps) to 34 min (48 atoms, 16 k-points, 8 steps) on 16 vCPUs, summing to 69 min.", "r²SCAN single point, 6 runs (spin-polarised): from 89 s (16 atoms, 484 k-points) to 20 min (64 atoms, 24 k-points, cell with vacuum) on 16 vCPUs, summing to 39 min.", "r²SCAN single point (16 atoms, 552 k-points, spin-polarised): 46 min on 16 vCPUs (Intel Xeon).", "Together these used 42 vCPU-hours.", "These runs were for 4 cuts of its faces together."]}}